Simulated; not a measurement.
{"fragment": "SiClI", "formula": "SiClI", "face": "NbSi₂(10-12)", "about": "Part of a network of reactions for the thermal atomic layer deposition of NbSi2 on itself. The slab was cut from the crystal at rev-vdW-DF2's lattice (a = 4.810, c = 6.607 Å), and is 7.6 Å thick, with its lowest 52% of atoms held and Si outermost. In rev-vdW-DF2 it had the lowest surface energy, by only 1 to 3%, of 24 endings of 6 low-index faces that aren't polar, each in its smallest cell, at chemical potentials midway between those of the film's equilibria with its two neighbouring solids. In rev-vdW-DF2's tests of this slab with Cl, CO and an adatom, a finer k-mesh than the energies' moved an energy of adsorption by up to 0.006 eV (0.5%), a wider cell (where the site was the same) by 0.01 eV (1.0%), and more held layers by 0.03 eV (2.5%), where the percentages are of those energies' mean size.", "method": "Plane-wave PAW DFT. rev-vdW-DF2 made the structures and vibrations, from starts that learned potentials proposed, and r²SCAN+rVV10, optB88-vdW and RPBE are single points on those structures. optB88-vdW is close kin to rev-vdW-DF2, so their agreement shows little, and RPBE has no dispersion, so it binds large fragments too weakly. A star marks what is adsorbed. Each fragment is alone in its cell on a clean face, where a film that grows is crowded and rough. Energies are electronic, with no zero-point energy unless they say so. The slab is Nb27Si60, with its lowest 45 atoms held, in a cell of 1.53 nm² by 25 Å, with a dipole correction. Its k-mesh is 2×2 shifted for structures and 3×3 shifted for energies, which are extrapolated from a Gaussian smearing of 0.2 eV. Each energy had a search for lower electronic states. rev-vdW-DF2's also tested for a magnet, and the other methods have spin only where it found one. Free molecules and solids were relaxed in rev-vdW-DF2 too, in cells and meshes of their own, and each method has one cutoff for them and the slab. Atoms count as bonded within 1.22 times the sum of their covalent radii plus 0.1 Å, and hollows of different stacking aren't told apart. Wavenumbers are with the slab held still, so by the reduced mass the stretch of a bond to one of its atoms is too low, by up to about half where that atom is much the lighter.", "search": "The learned potential PET-MAD relaxed 112 starts, which were made by docking it at random sites. It then tried 64 changes to the lowest. Another learned potential relaxed 144 more starts. DFT relaxed 5 of the proposed structures.", "known_errors": ["Against 9 binding energies of H, O and small molecules on Ru, Rh and Ir, derived from measurements, the mean absolute error was 0.33 eV (29% of the mean size) in rev-vdW-DF2, 0.49 (43%) in r²SCAN+rVV10, 0.33 (29%) in optB88-vdW and 0.29 (25%) in RPBE. In rev-vdW-DF2, all of them were too strong. RPBE's error is mostly that of NH₃ and two alkanes, which it binds too weakly or not at all. In rev-vdW-DF2, 7 differences between them of over 0.2 eV (0.61 on average) were 25% off, and 100% had the right sign. So rev-vdW-DF2 missed our pass mark (0.2 eV and 25%, with differences under 50% off and 85% right in sign). Trends between faces are barely tested. No measured case had a halogen, a precursor or a large ligand, or was on Mo or a compound.", "A random 75 early fragments were searched again, about three times as hard and from another seed. In rev-vdW-DF2 that found a state over 0.1 eV lower (3% of a mean formation energy) in 6 of them, by at most 0.8 eV. The larger ones among them had had about 50 to 65 starts on PET-MAD, where later ones have 112."], "first_starts_that_became_something_else_on_PET-MAD": {"SiCl* + I*": 31, "SiI* + Cl*": 14, "Cl* + I* + Si*": 10}, "formation_energy_eV": {"reaction": "HCl(g) + SiH4(g) + HI(g) → SiClI* + 3 H2(g)", "rev-vdW-DF2": -2.37, "r²SCAN+rVV10": -2.37, "optB88-vdW": -2.32, "RPBE": -1.43, "range": "0.94 eV, 44% of their mean size (0.05 eV without RPBE)", "signs": "agree"}, "in_rev-vdW-DF2": {"bonded": "Si to 1 Nb and 1 Si; I to 1 Nb", "bonds_to_the_slab_Å": {"Si2–Si(s)": [2.41], "Si2–Nb(s)": [2.51], "I3–Nb(s)": [3.02]}, "own_bonds_Å": {"Cl1–Si2": 2.08, "Si2–I3": 2.65}, "bader_charge_e": -0.3, "bader_charges_e": {"Cl1": -0.73, "Si2": 0.79, "I3": -0.36}, "work_function_eV": {"clean": 4.98, "with_it": 4.89}, "d_band_centre_of_the_bonded_atoms_when_clean_eV": 0.62, "largest_move_of_a_slab_atom_Å": 0.17, "wavenumbers_cm-1": "32 41 49 77 101 148 180 252 521", "poses_and_their_eV_above_it_on_the_structures_mesh": [["Si to 1 Nb and 1 Si; I to 1 Nb", 0.0], ["Cl to 1 Nb; Si to 1 Nb and 1 Si", 0.16], ["Si to 1 Nb and 1 Si", 0.19]], "structure_Å": "Cl1 0.00 0.00 3.03; Si2 0.18 -1.13 1.29; I3 0.43 -3.60 2.22; Nb(s) -0.23 -0.98 -1.18; Si(s) 2.22 -1.49 0.04; Nb(s) 1.17 -3.91 -0.69"}, "doubts": ["Some of these results are doubtful; see the notes after them."], "notes_on_the_results": {"doubts": ["In DFT 1 of its 5 starts didn't stay whole, and the lowest of those became SiCl* + I*, so this minimum may be a high and short-lived one, whose energy is no guide to how strongly the face binds it."]}, "run_times": ["a search for a fragment's poses with the learned potential PET-MAD (90 atoms): 414 s on 16 vCPUs (AMD EPYC).", "relaxations with a learned potential, and not DFT (90 atoms): 6 s on one shared H100.", "rev-vdW-DF2 relaxation of a slab, 6 runs (87 to 90 atoms): 33 to 164 s each on 16 vCPUs (AMD EPYC).", "rev-vdW-DF2 single point on a slab, with a search for lower electronic states, 3 runs (87 to 90 atoms): 16 to 175 s each on 16 vCPUs (AMD EPYC).", "r²SCAN+rVV10 single point on a slab, with a search for lower electronic states, 2 runs (87 to 90 atoms): 89 to 112 s each on 16 vCPUs (AMD EPYC).", "optB88-vdW single point on a slab, with a search for lower electronic states, 2 runs (87 to 90 atoms): 48 to 57 s each on 16 vCPUs (AMD EPYC).", "RPBE single point on a slab, with a search for lower electronic states, 2 runs (87 to 90 atoms): 24 to 26 s each on 16 vCPUs (AMD EPYC).", "rev-vdW-DF2 force constants of an adsorbate by finite differences in the DFT code (90 atoms): 225 s on 16 vCPUs (AMD EPYC)."]}